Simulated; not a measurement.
{"formula": "Ni4Rh3Ir", "space_group": "C2/m", "property": "magnetic moments under pressure", "method": {"name": "r²SCAN, from cells of slightly less and more volume with the shape and atoms relaxed, at 0 K", "program": "dft", "known_error": "In our tests of r²SCAN on three strongly magnetic metals, the net moment's fall with pressure was within 12% of the measured one in two of them, but three times too small in YFe₂, and in 29 crystals whose d ln m/d ln V was 1 or more, another meta-GGA found no magnetic order in half, and typically differed by a factor of two in the rest."}, "notes": ["The values leave out spin–orbit coupling.", "The remaining notes are on the crystal's structure and ground state.", "The magnetic orders were compared without spin–orbit coupling, which is strong on Rh and Ir, and can change which is lowest.", "r²SCAN can give a metal moments that are too large, or that the real one lacks, and can choose the wrong order."], "caution": "The crystal's structure or ground state is in some doubt; see the notes after the results.", "structure": {"cell": {"a": 8.173, "b": 3.708, "c": 7.405, "beta": 116.95}, "sites": [["Ni", "4i", 0.2497, 0, 0.3758], ["Ni", "4i", 0.2503, 0, 0.8744], ["Rh", "2a", 0, 0, 0], ["Rh", "4i", 0.4977, 0, 0.2493], ["Ir", "2c", 0, 0, 0.5]], "relaxed_in": "r²SCAN", "starting_structure": "a calculated one from the Alexandria database"}, "values": {"log_moment_slope_with_log_volume": 2.12, "hydrostatic_bulk_modulus_GPa": 230}, "ground_state": {"method": "r²SCAN", "program": "dft", "energy_above_hull_meV_per_atom": 62, "magnetic_order": "ferromagnetic", "kind_of_order_is_decided_in_this_method": false}, "notes_on_the_results": {"notes": ["With 2% less and more volume (steps of 0.02 in ln V), and the shape and atoms relaxed, in the same magnetic order, the pressure changes by +4.80 and −4.40 GPa, which is a bulk modulus of 230 GPa. Each 1% of volume changes a by 0.38%, b by 0.29% and c by 0.30%, and the angles too.", "The integral of the spin density's size, which is 1.00 μB per atom, changes by −4.60% when squeezed and by +3.87% when stretched, so d ln m/d ln V is 2.12. The net moment changes by −0.311 and +0.259 μB per formula unit.", "The remaining notes are on the crystal's structure and ground state.", "The magnetic order is undecided, since the lowest states are too close to rank with confidence."]}, "run_times": {"this_property": ["r²SCAN relaxation in a fixed cell, 7 runs (8 atoms, 882 k-points, spin-polarised): from 22 s to 1.7 min (both of those: 3 steps) on 16 vCPUs, summing to 6.0 min."]}}